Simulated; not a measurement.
{"formula": "MnSn2SbO8", "space_group": "Cmmm", "property": "effective masses", "method": {"name": "r²SCAN+U without spin–orbit coupling or phonons, as the bare bands' conductivity masses, averaged over each edge's carriers at 300 K", "program": "The DFT code and BoltzTraP2 26.3.1"}, "notes": ["A carrier's mass is the harmonic mean over directions.", "The distance to the next band is the least at one k-point, among the states within 0.1 eV of the edge.", "The masses are averaged over magnetic domains.", "The moments are held in their order, which a real crystal may have lost at 300 K. Another order, even of nearly the same energy, can halve or double a heavy mass.", "These masses can depend strongly on the U, and with the same U two codes differed by a quarter in one of our tests. Real carriers in such a crystal may hop as small polarons, which are left out.", "The remaining notes are on the crystal's structure and ground state.", "In our tests on oxides, the gap in r²SCAN with a U missed measured ones by 0.5 eV on average, and was about as often too wide as too narrow.", "r²SCAN+U can choose the wrong magnetic order, or give one to a crystal that really has none."], "caution": "Some of these results are doubtful; see the notes after them.", "structure": {"cell": {"a": 6.518, "b": 6.628, "c": 6.387}, "sites": [["Mn", "2a", 0, 0, 0], ["Sn", "4l", 0, 0.5, 0.2464], ["Sb", "2d", 0, 0, 0.5], ["O", "4g", 0.2959, 0, 0], ["O", "4h", 0.3023, 0, 0.5], ["O", "8n", 0, 0.1915, 0.2607]], "relaxed_in": "r²SCAN+U (U = 1.7 eV on Mn)", "starting_structure": "a calculated one from the Alexandria database"}, "values": {"electron_mass_mₑ": 1.7, "electron_masses_by_direction_mₑ": {"along a": 0.8, "along b": 3.6, "along c": 4.4}, "electron_density_of_states_mass_mₑ": 2.0, "effective_density_of_conduction_states_at_300_K_per_cm3": 7.1e+19, "distance_to_the_next_conduction_band_of_its_spin_eV": 2.05, "hole_mass_mₑ": 4.0, "hole_masses_by_direction_mₑ": {"along b": 3.0, "along c": 3.0, "along a": 13}, "hole_density_of_states_mass_mₑ": 4.1, "effective_density_of_valence_states_at_300_K_per_cm3": 2.1e+20, "distance_to_the_next_valence_band_of_its_spin_eV": 1.06}, "ground_state": {"method": "r²SCAN+U", "program": "dft", "energy_above_hull_meV_per_atom": 18, "magnetic_order": "antiferromagnetic"}, "notes_on_the_results": {"notes": ["The gap of these bands, 1.05 eV, is well under HSE06's, 2.47, but HSE06 can overstate the gaps of such compounds, so either may be the nearer.", "The magnetic cell is twice as large as the crystal's primitive cell. That folds the bands, so the next band can be the same one, brought from another wavevector."], "on_the_method": {"known_error": "We have no test on magnets or on bands as narrow as its holes', whose masses depend strongly on the functional and the U, and whose real carriers often hop as small polarons."}}, "run_times": {"this_property": ["r²SCAN+U single point with band energies, 5 runs (24 atoms, 128 k-points, spin-polarised): from 27 s (bands at 65 k-points) to 69 s (bands at 320 k-points) on 16 vCPUs (AMD EPYC), summing to 4.1 min.", "BoltzTraP2, band interpolation and Boltzmann transport (24 atoms, 6 bands, 473 irreducible k-points): 4 s on 4 vCPUs (Intel Xeon).", "Together these used 66 vCPU-minutes."]}}